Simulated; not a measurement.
{"formula": "Sr2MgSb2", "space_group": "Cmc2_1", "property": "point defect", "of": {"defect": "Sr vacancy", "site": ["Sr", "4a", 0, 0.0293, 0]}, "method": {"name": "r²SCAN+rVV10 supercell at one k-point, searched from several starting structures in PBEsol, corrected for its size, and set against HSE06's band edges", "program": "VASP 6.6.1, with our DFT code for the band edges and the permittivity, and pydefect 0.10.1 for the correction"}, "notes": ["Charges from +2 to −2 were calculated, in a supercell of 50 atoms whose images lie 12.2 Å apart. There, at one mean-value k-point, away from Γ, VASP relaxed 25 defect structures with PBEsol, and then, with r²SCAN+rVV10, the best at each charge that the defect held. A relaxation stops, often at its first step in the second functional, once it is predicted to gain under 4 meV more in the first or 8 meV in the second, and that gain is counted. One that runs out of steps may have up to 50 meV left. The size correction (after Kumagai and Oba) uses a static permittivity of 13.9 to 14.4 by axis. Of two sites it is on the one that is lowest at a charge of −2, by 0.26 eV in PBEsol. Its other charges were started only there, and on another site its levels may differ.", "At a charge of 0 or above, the vacancy's holes can bond the anions around it in many ways. So further starting structures brought those anions together, or moved one towards the empty site. The most promising new structures, if any, were also relaxed in r²SCAN+rVV10, and count where it finds them clearly lower. A still lower one isn't ruled out.", "Only the nearest neighbours are listed, so longer bonds may be left out.", "The remaining notes are on the crystal's structure and ground state.", "Without spin–orbit coupling, a narrow gap in r²SCAN+rVV10 of a compound of Sb, Te, Hg or Tl can be too wide as well as too narrow.", "With spin–orbit coupling a gap in r²SCAN+rVV10 is usually too narrow, so it needn't be nearer the real one than the gap without."], "caution": "Some of these results are doubtful; see the notes after them.", "structure": {"cell": {"a": 4.766, "b": 17.834, "c": 7.938}, "sites": [["Sr", "4a", 0, 0.0293, 0], ["Sr", "4a", 0, 0.2027, 0.3264], ["Mg", "4a", 0, 0.4051, 0.1545], ["Sb", "4a", 0, 0.1713, 0.7423], ["Sb", "4a", 0, 0.4364, 0.7891]], "relaxed_in": "r²SCAN+rVV10", "starting_structure": "a calculated one, made by putting other elements into a structure from the Materials Project or the Crystallography Open Database and relaxing it with the learned potential PET-OMat"}, "values": {"host_band_gap_eV": 1.36, "stable_charges": [0, -1, -2], "transition_levels": [{"charges": "0/-1", "above_valence_band_eV": 0.05, "below_conduction_band_eV": 1.32, "kind": "shallow acceptor"}, {"charges": "-1/-2", "above_valence_band_eV": 0.18, "below_conduction_band_eV": 1.18, "kind": "shallow acceptor"}], "formation_energy_with_fermi_level_at_valence_band_top_eV": {"+2": 2.85, "0": 2.72, "-1": 2.77, "-2": 2.95}, "formation_energy_with_fermi_level_in_mid_gap_eV": 1.58, "growth_for_these_energies": {"favours_the_defect": "most", "chemical_potentials_from_elements_at_0_K_eV": {"Sr": -1.85}, "in_equilibrium_with": ["solid SrMg₂Sb₂ from the Materials Project", "solid Sr₅Sb₄ (structure by analogy)"]}, "opposite_growth": {"chemical_potentials_from_elements_at_0_K_eV": {"Sr": -0.68}, "in_equilibrium_with": ["elemental Mg", "solid Sr₅Sb₃ from the Materials Project"], "adds_to_formation_energy_eV": 1.17}}, "ground_state": {"method": "r²SCAN+rVV10", "program": "our DFT code", "energy_above_hull_meV_per_atom": 0, "magnetic_order": "none"}, "notes_on_the_results": {"notes": ["Aligned by the mean electrostatic potential, HSE06's valence-band top lies 0.17 eV below r²SCAN+rVV10's, and its conduction-band bottom 0.05 eV above r²SCAN+rVV10's, whose gap is 1.15 eV with the supercell's settings. These values leave out spin–orbit coupling, which narrows the ground state's gap by 0.16 eV. Unless it is said below, a deep level stays put while those edges move, so its depth changes by that edge's shift.", "The level (0/−1) is shallow: no deeper state of its hole was found by a search that began in PBEsol, and a hydrogen-like model with a calculated band mass of 0.68 free-electron masses binds it by roughly 0.046 eV. The level (−1/−2) is shallow: no deeper state of its hole was found by a search that began in PBEsol, and a hydrogen-like model with a calculated band mass of 0.68 free-electron masses binds it by roughly 0.18 eV. No positive state was found to be stable in the gap (though +2 misses by only 0.12 eV).", "At a charge of −2, its 5 nearest Sb (at first 3.26 to 3.36 Å away) move about 0.05 Å outwards, and its 4 nearest Mg (at first 3.48 to 3.82 Å away) move about 0.2 Å inwards.", "At a charge of +2 it or the atoms near it can rearrange, but the best such structure that was found misses being stable by 0.12 eV where it comes nearest: one Sb atom nearby moves 3.0 Å, into the empty site, and then has 2 Sb at 3.00 to 3.03 Å and 4 Mg at 3.34 to 3.58 Å.", "With the Fermi level at the valence-band top, the formation energy is 3.15 eV at a charge of +1. By these runs that charge is never stable, and in a larger cell the defect may not keep it."], "on_the_method": {"known_error": "This sort of defect wasn't checked systematically, but donors' levels deeper than 0.1 eV were 0.4 eV from measured ones on average, and anion vacancies' 0.6 eV; formation energies were 0.5 eV off for Schottky and Frenkel pairs, nearly all in halides, and a like calculation of neutral oxygen vacancies was 0.8 eV off."}}, "run_times": {"this_property": ["Our DFT code, r²SCAN single point, 2 runs (10 atoms): 13 s (36 k-points) and 25 s (144 k-points) on 4 vCPUs (AMD EPYC).", "Our DFT code, r²SCAN single point with band energies, 3 runs (10 atoms, 36 k-points): from 17 s (bands at 11 k-points) to 43 s (bands at 62 k-points) on 4 vCPUs (AMD EPYC), summing to 80 s.", "Our DFT code, HSE06 single point with band energies (10 atoms, 48 k-points, bands at 2 k-points): 97 s on 16 vCPUs (Intel Xeon).", "Our DFT code, r²SCAN single point with band energies (10 atoms, 72 k-points, bands at 4 k-points): 14 s on 4 vCPUs (Intel Xeon).", "Our DFT code, r²SCAN DFPT Γ-point phonons, permittivity and Born charges with their ground state (10 atoms, 80 k-points, 270-point k-mesh for the density and further k-points of its own for the field's response): 3.3 min on 16 vCPUs (Intel Xeon).", "pydefect, finite-size charge corrections, 19 runs: 1 to 4 s each on 4 vCPUs, summing to 43 s.", "Its runs, timed or not, include those on the perfect crystal, and any on an element, but not those behind its hull of competing phases."]}}